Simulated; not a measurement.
{"formula": "LaMgZnIn2", "space_group": "I-4m2", "property": "relaxed structure and formation energy", "method": {"name": "r²SCAN", "program": "dft", "known_error": "On alloys and other crystals with few anions or none in our tests, it missed measured formation enthalpies by 0.05 eV per atom and volumes by 1.5% on average. Its competing phases and elements may have used any of our builds. Put on one zero, their energies agreed within 0.13 meV per atom in nine of ten, but about one magnetic run in fifty ended in another state."}, "notes": ["A learned potential took the relaxation's first steps, and DFT finished it. No distortion of lower symmetry was looked for, except any that an order of spins or orbitals brings, so the crystal may be unstable against one.", "The hull is built from a list of measured and predicted phases of these elements, in the same method. Most of those were relaxed by a learned potential and then loosely by DFT, which in a few left the potential's cell as it was.", "The states at the Fermi level are averaged over about 0.1 eV.", "Our list of phases has no other structure of this formula, so none was compared."], "values": {"formation_energy_eV_per_atom": -0.44, "energy_above_hull_meV_per_atom": 47, "cohesive_energy_eV_per_atom": 2.82, "band_gap_eV": 0.0, "states_at_fermi_level_per_eV_per_atom": 0.28, "unenhanced_sommerfeld_coefficient_mJ_per_K2_per_mol_of_atoms": 0.65, "density_g_per_cm3": 6.15, "volume_Å3_per_atom": 24.74, "magnetic_order": "none", "dimensions_of_bonding": 3, "is_polar": false, "nearest_neighbours_Å": {"In–In": 2.78, "Mg–In": 2.79, "Zn–In": 2.79, "La–In": 3.48}, "neighbours": {"La": "8 In at 3.48 Å, 4 Mg at 3.78 Å and 4 Zn at 3.78 Å", "Mg": "4 In at 2.79 Å, 4 Zn at 3.20 Å and 4 La at 3.78 Å [distorted cuboctahedron]", "Zn": "4 In at 2.79 Å, 4 Mg at 3.20 Å and 4 La at 3.78 Å [distorted cuboctahedron]", "In": "1 In at 2.78 Å, 2 Mg at 2.79 Å, 2 Zn at 2.79 Å and 4 La at 3.48 Å"}, "lowest_mixture_of_other_formulas": [{"formula": "LaMg2In2", "space_group": "I4/mmm", "share_of_atoms": 0.5, "formation_energy_eV_per_atom": -0.46, "structure_is_from": "OQMD"}, {"formula": "LaZn2In2", "space_group": "I4/mmm", "share_of_atoms": 0.5, "formation_energy_eV_per_atom": -0.514, "structure_is_by_analogy": true}], "energy_above_that_mixture_meV_per_atom": 47}, "structure": {"cell": {"a": 4.52, "c": 12.109}, "sites": [["La", "2a", 0, 0, 0], ["Mg", "2c", 0, 0.5, 0.25], ["Zn", "2d", 0, 0.5, 0.75], ["In", "4e", 0, 0, 0.3853]], "relaxed_in": "r²SCAN", "before_relaxation": {"source": "a calculated one from the Alexandria database", "space_group": "I-4m2", "cell": {"a": 4.543, "c": 12.17}, "sites": [["La", "2a", 0, 0, 0], ["Mg", "2c", 0, 0.5, 0.25], ["Zn", "2d", 0, 0.5, 0.75], ["In", "4e", 0, 0, 0.3854]]}}, "notes_on_the_results": {"notes": ["The formation energy is relative to double hcp La, hcp Mg, hcp Zn and tetragonal In.", "No lower state came from starting with parallel or opposed spins."]}, "run_times": {"relaxation_and_ground_state": ["The learned potential PET-MAD, first guess at the structure, which DFT may not use (5 atoms): 14 s on 4 vCPUs (AMD EPYC).", "r²SCAN single point, 10 runs: from 6 s (5 atoms, 256 k-points, light settings) to 17 s (10 atoms, 128 k-points, spin-polarised, light settings) on 4 vCPUs (Intel Xeon), summing to 1.9 min.", "r²SCAN single point (10 atoms, 144 k-points, spin-polarised, light settings): 13 s on 16 vCPUs (Intel Xeon).", "r²SCAN relaxation (5 atoms, 288 k-points, 5 steps): 14 s on 4 vCPUs (Intel Xeon).", "r²SCAN single point with band energies (5 atoms, 400 k-points, bands at 172 k-points): 22 s on 4 vCPUs (Intel Xeon).", "Together these used 14 vCPU-minutes."]}}